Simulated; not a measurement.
{"formula": "Sr3Pd2Sn4", "space_group": "C2/m", "property": "orbital make-up of the electronic states", "method": {"name": "r²SCAN, with Löwdin's projections of the states", "program": "our DFT code", "known_error": "In our tests on 61 crystals, our DFT code and VASP agreed within 0.05 eV on a centre and 1 point on a share nine times in ten, but another choice of orbitals often changes a share by 10 to 60% of itself, and typically moves a centre by 0.1 eV, or by 0.3 for an early metal's d and 0.7 for a metal's p."}, "notes": ["Our DFT code projects the states on free atoms' orbitals, made orthogonal by Löwdin's method, and our own script averages over energy, so counts and shares are approximate.", "A shell's centre is the mean energy of the middle 80% of its filled states, over all its element's atoms, and its marks are the means around their 10% and 90% points. Its count includes its share of the bonds, so a formally empty shell has one too.", "Energies are from the Fermi level, and states are counted down to −12 eV, or −17 for Sn 5s and Sn 5p. A shell may have gaps between its marks, so its centre is a mean and needn't be a level. Weight in a distant band can pull a mark far out, and the centre too.", "Densities of states are of both spins, and are converged to about 5%, except beside narrow peaks and in dips. Those at the Fermi level are averaged over about 0.1 eV, so beside a steep edge they take in its tail.", "The rest of the states lies in shells that aren't named, such as most elements' outer s, or in no orbital, as between the atoms. Most metals' empty p shells aren't projected on, so their neighbours' counts and shares take in part of that weight.", "The empty d shell of Sr is projected on for the shares, and not for the counts.", "The d shell of Sr is wide enough to take in part of the neighbours' states, so its weight at the Fermi level can be too high.", "These states are calculated without spin–orbit coupling, which would split Sn 5p."], "values": {"filled_shells": {"Pd 4d": {"electrons_per_atom": 9.5, "centre_eV": -2.94, "lower_mark_eV": -3.7, "upper_mark_eV": -1.9}, "Sn 5s": {"electrons_per_atom": 1.6, "centre_eV": -7.63, "lower_mark_eV": -9.3, "upper_mark_eV": -3.6}, "Sn 5p": {"electrons_per_atom": 3.1, "centre_eV": -2.58, "lower_mark_eV": -5.3, "upper_mark_eV": -0.9}}, "states_at_the_fermi_level_per_eV_per_atom": 0.24, "mean_states_per_eV_per_atom_in_ranges_from_the_fermi_level": {"−1.5 to 0 eV": 0.4, "−0.3 to 0 eV": 0.21, "0 to 0.3 eV": 0.28, "0 to 1.5 eV": 0.5}, "shares_at_the_fermi_level_percent": {"Sn 5p": 44, "Sr 4d": 29, "Pd 4d": 8, "Sn 5s": 5, "the rest": 14}, "states_at_the_fermi_level_per_eV_per_atom_of_its_element": {"Sr 4d": 0.21, "Pd 4d": 0.091, "Sn 5s": 0.029, "Sn 5p": 0.24}}, "structure": {"cell": {"a": 11.629, "b": 4.819, "c": 9.379, "beta": 111.91}, "sites": [["Sr", "2a", 0, 0, 0], ["Sr", "4i", 0.3217, 0, 0.3696], ["Pd", "4i", 0.4043, 0, 0.7315], ["Sn", "4i", 0.0216, 0, 0.35], ["Sn", "4i", 0.2598, 0, 0.9031]], "relaxed_in": "r²SCAN", "starting_structure": "a calculated one from the Alexandria database"}, "ground_state": {"method": "r²SCAN", "program": "our DFT code", "energy_above_hull_meV_per_atom": 37, "magnetic_order": "none"}, "notes_on_the_results": {"notes": ["Within 1.5 eV of the Fermi level the density of states, per eV and atom and averaged over about 0.1 eV, is highest (0.87) at the upper end of that range. Within 1.5 eV of the Fermi level it is lowest (0.18) at −0.30 eV."]}, "run_times": {"this_property": ["Our DFT code, r²SCAN single point with density of states, 2 runs (9 atoms, 9×9×9 k-mesh, 16×16×16 k-mesh for the density of states): 96 s to 1.8 min each on 16 vCPUs (AMD EPYC).", "Of these, the runs added for the analysis of the shells (methods run: r²SCAN) used 28 vCPU-minutes.", "Of these, the runs added for the analysis of the Fermi level (methods run: r²SCAN) used 26 vCPU-minutes.", "A calculation may also rest on runs that weren't added for it."]}}